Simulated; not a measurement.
{"series": "ZrCl2* → ZrCl* + Cl*, on the clean faces of conductors", "what_changes": "the face", "about": "These values are gathered from the members' own records, and the series may have further members that aren't given here. A pair of members is compared in the methods that have both. The methods disagree on it if two put it in opposite orders, each by more than any stated margin, and it's otherwise too close to tell if one is within that margin. Signs are counted likewise. A percentage is null where the mean size is within the margin. Agreement between methods doesn't show that they're right.", "quantities": [{"quantity": "the reaction's energy, in eV", "methods_and_checks": ["Plane-wave PAW DFT. rev-vdW-DF2 made the structures and vibrations, from starts that learned potentials proposed, and r²SCAN+rVV10, optB88-vdW and RPBE are single points on those structures. optB88-vdW is close kin to rev-vdW-DF2, so their agreement shows little, and RPBE has no dispersion, so it binds large fragments too weakly. A star marks what is adsorbed. Each fragment is alone in its cell on a clean face, where a film that grows is crowded and rough. Energies are electronic, with no zero-point energy unless they say so. Against 9 binding energies of H, O and small molecules on Ru, Rh and Ir, derived from measurements, the mean absolute error was 0.33 eV (29% of the mean size) in rev-vdW-DF2, 0.49 (43%) in r²SCAN+rVV10, 0.33 (29%) in optB88-vdW and 0.29 (25%) in RPBE. In rev-vdW-DF2, all of them were too strong. RPBE's error is mostly that of NH₃ and two alkanes, which it binds too weakly or not at all. In rev-vdW-DF2, 7 differences between them of over 0.2 eV (0.61 on average) were 25% off, and 100% had the right sign. So rev-vdW-DF2 missed our pass mark (0.2 eV and 25%, with differences under 50% off and 85% right in sign). Trends between faces are barely tested. No measured case had a halogen, a precursor or a large ligand, or was on Mo or a compound. In all 26 whole reactions that were checked against tabulated enthalpies (of metal halides, carbonyls and RuO₄), all four methods put the way from the gaseous precursor to the film too far uphill, by a mean 1.6 to 1.9 eV a molecule (47% to 57% of the mean size). Their spread doesn't show this error, and how it's shared among the steps is unknown."], "members": [{"member": "D0₂₃-ZrAl₃(110)", "rev-vdW-DF2": 0.1, "r²SCAN+rVV10": 0.11, "optB88-vdW": 0.1, "RPBE": 0.0}, {"member": "ZrSi₂(021)", "rev-vdW-DF2": 0.06, "r²SCAN+rVV10": 0.02, "optB88-vdW": 0.09, "RPBE": 0.01}], "agreement": {"margin": 0.05, "all methods but RPBE": {"on_each_member's_sign": {"agree": 1, "disagree": 0, "too_close_to_tell": 1}, "on_each_pair's_order": {"agree": 0, "disagree": 0, "too_close_to_tell": 1}}, "all methods": {"on_each_member's_sign": {"agree": 0, "disagree": 0, "too_close_to_tell": 2}, "on_each_pair's_order": {"agree": 0, "disagree": 0, "too_close_to_tell": 1}}, "r²SCAN+rVV10 against rev-vdW-DF2": {"on_each_member's_sign": {"agree": 1, "disagree": 0, "too_close_to_tell": 1}, "on_each_pair's_order": {"agree": 0, "disagree": 0, "too_close_to_tell": 1}, "mean_difference": -0.015, "mean_absolute_difference_as_percent_of_the_mean_size": 31.2, "mean_absolute_difference_in_changes_between_members_as_percent_of_their_mean_size": null}, "optB88-vdW against rev-vdW-DF2": {"on_each_member's_sign": {"agree": 2, "disagree": 0}, "on_each_pair's_order": {"agree": 0, "disagree": 0, "too_close_to_tell": 1}, "mean_difference": 0.015, "mean_absolute_difference_as_percent_of_the_mean_size": 18.8, "mean_absolute_difference_in_changes_between_members_as_percent_of_their_mean_size": null}, "RPBE against rev-vdW-DF2": {"on_each_member's_sign": {"agree": 0, "disagree": 0, "too_close_to_tell": 2}, "on_each_pair's_order": {"agree": 0, "disagree": 0, "too_close_to_tell": 1}, "mean_difference": -0.075, "mean_absolute_difference_as_percent_of_the_mean_size": 93.8, "mean_absolute_difference_in_changes_between_members_as_percent_of_their_mean_size": null}}}, {"quantity": "the barrier, as the rise from the reactants to the highest of them, the top and the products, in eV", "methods_and_checks": ["Plane-wave PAW DFT. rev-vdW-DF2 made the structures and vibrations, from starts that learned potentials proposed, and r²SCAN+rVV10, optB88-vdW and RPBE are single points on those structures. optB88-vdW is close kin to rev-vdW-DF2, so their agreement shows little, and RPBE has no dispersion, so it binds large fragments too weakly. A star marks what is adsorbed. Each fragment is alone in its cell on a clean face, where a film that grows is crowded and rough. Energies are electronic, with no zero-point energy unless they say so. Against 15 barriers of small molecules on Ru, Rh, Ir and NiAl, derived from measurements (three are those of functionals that match molecular beams, one of them RPBE), the mean absolute error was 0.41 eV (46% of the mean size) in rev-vdW-DF2, 0.50 (55%) in r²SCAN+rVV10, 0.35 (39%) in optB88-vdW and 0.16 (18%) in RPBE. On average rev-vdW-DF2 put the 7 from the gas 0.56 eV (77%) too low, the 5 splittings on the surface 0.29 eV (31%) too low and the 3 recombinations 0.28 eV (22%) too high. In rev-vdW-DF2, 29 differences between them of over 0.2 eV (0.87 on average) were 58% off, and 86% had the right sign. So rev-vdW-DF2 missed our pass mark (0.2 eV and 25%, with differences under 50% off and 85% right in sign). RPBE met it. Trends between faces are barely tested. No measured case had a halogen, a precursor or a large ligand, or was on Mo or a silicide. In all 26 whole reactions that were checked against tabulated enthalpies (of metal halides, carbonyls and RuO₄), all four methods put the way from the gaseous precursor to the film too far uphill, by a mean 1.6 to 1.9 eV a molecule (47% to 57% of the mean size). Their spread doesn't show this error, and how it's shared among the steps is unknown."], "members": [{"member": "D0₂₃-ZrAl₃(110)", "rev-vdW-DF2": 0.7, "r²SCAN+rVV10": 0.77, "optB88-vdW": 0.69, "RPBE": 0.65}, {"member": "ZrSi₂(021)", "rev-vdW-DF2": 0.86, "r²SCAN+rVV10": 0.89, "optB88-vdW": 0.85, "RPBE": 0.6}], "agreement": {"margin": 0.05, "all methods but RPBE": {"on_each_member's_sign": {"agree": 2, "disagree": 0}, "on_each_pair's_order": {"agree": 1, "disagree": 0}}, "all methods": {"on_each_member's_sign": {"agree": 2, "disagree": 0}, "on_each_pair's_order": {"agree": 0, "disagree": 0, "too_close_to_tell": 1}}, "r²SCAN+rVV10 against rev-vdW-DF2": {"on_each_member's_sign": {"agree": 2, "disagree": 0}, "on_each_pair's_order": {"agree": 1, "disagree": 0}, "mean_difference": 0.05, "mean_absolute_difference_as_percent_of_the_mean_size": 6.4, "mean_absolute_difference_in_changes_between_members_as_percent_of_their_mean_size": 25.0}, "optB88-vdW against rev-vdW-DF2": {"on_each_member's_sign": {"agree": 2, "disagree": 0}, "on_each_pair's_order": {"agree": 1, "disagree": 0}, "mean_difference": -0.01, "mean_absolute_difference_as_percent_of_the_mean_size": 1.3, "mean_absolute_difference_in_changes_between_members_as_percent_of_their_mean_size": 0.0}, "RPBE against rev-vdW-DF2": {"on_each_member's_sign": {"agree": 2, "disagree": 0}, "on_each_pair's_order": {"agree": 0, "disagree": 0, "too_close_to_tell": 1}, "mean_difference": -0.155, "mean_absolute_difference_as_percent_of_the_mean_size": 19.9, "mean_absolute_difference_in_changes_between_members_as_percent_of_their_mean_size": 131.3}}}]}